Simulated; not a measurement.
{"formula": "MnGeO4", "space_group": "Cmmm", "property": "altermagnetism and spin splitting", "method": {"name": "r²SCAN+U (U = 1.7 eV on Mn)", "program": "dft", "known_error": "Its classing of a given order agreed with a second analysis for all 137 antiferromagnets in our tests, so it is as sure as the calculated order and structure."}, "notes": ["These values belong to the calculated collinear order, which may well not be the real one, and another order would have others.", "The remaining notes are on the crystal's structure and ground state.", "In our tests on oxides, the gap in r²SCAN with a U missed measured ones by 0.5 eV on average, and was about as often too wide as too narrow.", "r²SCAN+U can choose the wrong magnetic order, or give one to a crystal that really has none."], "values": {"is_altermagnet": false, "largest_spin_moment_within_a_sphere_μB": 2.57}, "structure": {"cell": {"a": 6.216, "b": 6.245, "c": 2.875}, "sites": [["Mn", "2a", 0, 0, 0], ["Ge", "2c", 0.5, 0, 0.5], ["O", "4g", 0.3064, 0, 0], ["O", "4j", 0, 0.1948, 0.5]], "relaxed_in": "r²SCAN+U (U = 1.7 eV on Mn)", "starting_structure": "a guess, made by putting other elements into another crystal's structure, and relaxing or resizing it with learned potentials"}, "ground_state": {"method": "r²SCAN+U", "program": "dft", "energy_above_hull_meV_per_atom": 0, "magnetic_order": "antiferromagnetic"}, "notes_on_the_results": {"notes": ["In the calculated order, spins are parallel out to 2.88 Å, and opposed in all of the Mn–Mn pairs at 4.41 Å and in all at 5.26 Å. The real crystal's pattern can be another.", "It isn't an altermagnet, since a translation takes one spin's atoms to the other's, which makes the two spins' bands the same at every k-point. None of the orders that were searched is one."]}}